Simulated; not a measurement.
{"formula": "Bi2SnSe4", "space_group": "R-3m", "property": "lattice thermal conductivity", "of": {"temperature_K": 300}, "method": {"name": "the phonons' Boltzmann equation with three-phonon, four-phonon and isotope scattering, and wave-like tunnelling between branches, on forces from r²SCAN+rVV10", "program": "The DFT code, phono3py 4.13 and FourPhonon 1.3, with our own scripts for the force constants", "known_error": "Our test against measurement left out runs that failed such a check."}, "notes": ["The crystal is taken as perfectly ordered, and any mixing of its elements on one kind of site, as in a solid solution, would usually lower the conductivity, and greatly if their masses differ widely.", "An element's sites are numbered in the order in which the structure lists them.", "Wavevectors q are in the reciprocal axes of the conventional cell.", "The vibrations are calculated without spin–orbit coupling, which can shift them with such heavy atoms.", "The remaining notes are on the crystal's structure and ground state.", "The ground state's two gaps alone don't show whether spin–orbit coupling has inverted the bands.", "Without spin–orbit coupling, the gap in r²SCAN+rVV10 of a compound of Pb, Bi or Po can be far wider than the real one, as it is in PbTe and Bi₂Te₃.", "With spin–orbit coupling a gap in r²SCAN+rVV10 is usually too narrow, unless the bands are inverted, so it needn't be nearer the real one than the gap without."], "caution": "Some of these results are doubtful; see the notes after them.", "values": {"conductivity_W_per_m_K": null}, "structure": {"cell": {"a": 4.168, "c": 39.7}, "sites": [["Bi", "6c", 0, 0, 0.4265], ["Sn", "3a", 0, 0, 0], ["Se", "6c", 0, 0, 0.1318], ["Se", "6c", 0, 0, 0.2892]], "relaxed_in": "r²SCAN+rVV10", "starting_structure": "a calculated one, made by putting other elements into a structure from the Materials Project or the Crystallography Open Database and relaxing it with the learned potential PET-OMat"}, "ground_state": {"method": "r²SCAN+rVV10", "program": "dft", "energy_above_hull_meV_per_atom": 10, "magnetic_order": "none"}, "notes_on_the_results": {"notes": ["The conductivity isn't settled, since much of the heat would pass by tunnelling between modes, which this method overestimates in a crystal of weakly bound layers, chains or molecules.", "The solution itself came to 1.05 W/(m K), as a mean over directions. That and the figures below may be far off, and count as no values. The force constants were fitted to the forces in 114 randomly displaced supercells, with Born charges found by perturbation theory with r²SCAN.", "By direction, the solution came to 1.32 W/(m K) in the plane of a and b, and 0.52 along c. The lowest isn't settled, since much of it is tunnelling between modes, which this method overestimates across weakly bound layers or chains.", "The heat capacity is 1.43 MJ/(m³ K). In displacements as large as classical thermal motion's, the cubic forces are 22% of the harmonic ones. The strongest bonds set that figure, which says little of a loosely held atom. Over all the modes, most of which carry little heat, the phonons' widths are on average 5.8% of their frequencies. Four-phonon collisions make 10% of the scattering of those that carry the heat.", "Half of the heat is carried by phonons below 27 cm⁻¹, and nine tenths below 105, in a spectrum that reaches 176. Half is carried by free paths of over 13 nm, in modes that hold 1.4% of the heat capacity. Half is carried by phonons that are faster than 1.3 km/s, and half by those that live longer than 9.1 ps. These medians follow whichever modes still carry the heat, so more scattering can raise them.", "By frequency, in steps of 20 cm⁻¹ from zero, the shares of the heat are 29, 35, 15, 3, 6, 4 and 2%, with 5% above 140. By branch, counted from the lowest at each wavevector, the first 6 carry 26, 21, 21, 5, 5 and 3%, and the other 15 together 19%.", "These are the 8 modes with the largest shares of the heat on this mesh of 1,521 wavevectors, each with its number of equivalent wavevectors, its frequency, speed and lifetime, and their joint share: branch 3 at q = (1/13, 0, 0), ×6, 24 cm⁻¹, 3.1 km/s, 15 ps, 3.1%; branch 3 at q = (0, 1/13, 1/3), ×6, 23 cm⁻¹, 2.9 km/s, 17 ps, 2.9%; branch 3 at q = (0, 0, 1/3), ×2, 7 cm⁻¹, 2.4 km/s, 210 ps, 2.8%; branch 2 at q = (1/13, 0, 1/3), ×6, 13 cm⁻¹, 1.7 km/s, 46 ps, 2.6%; branch 2 at q = (1/13, 0, 0), ×6, 14 cm⁻¹, 2.0 km/s, 28 ps, 2.5%; branch 1 at q = (1/13, 0, 1/3), ×6, 11 cm⁻¹, 1.7 km/s, 39 ps, 2.0%; branch 2 at q = (1/13, 0, 2/3), ×6, 13 cm⁻¹, 1.3 km/s, 72 ps, 1.9%; branch 1 at q = (1/13, 0, 0), ×6, 13 cm⁻¹, 1.8 km/s, 25 ps, 1.9%. The modes nearest Γ also stand for the longer waves that the mesh misses, so their shares, and those of the lowest frequencies, depend on the mesh.", "It would be 10% higher without four-phonon scattering, the same with one isotope of each element, and 1% lower by relaxation times, which treat every collision as resisting the flow. Tunnelling between modes gives 22% of it, or 0.24 W/(m K), which is left out of the shares of the heat above. Our own correction for the longest sound waves, which phono3py's mesh samples poorly, gives 6% of the conductivity. In grains of 100 nm, whose walls scatter every phonon, it is 0.88 W/(m K), or 84% as much. That includes 0.23 W/(m K) of tunnelling, which was calculated again with the walls' scattering added to the modes' widths. Of the heat in those grains, tunnelling aside, half is carried below 35 cm⁻¹ and nine tenths below 113, and the lowest three branches carry 60%. Tunnelling isn't calculated again for the mean values without four-phonon scattering and with one isotope of each element, but is held at 0.24 W/(m K).", "By the fitted force constants, the lowest optical mode at Γ is 30 cm⁻¹, moving the atoms mostly perpendicular to c, with 81% of its kinetic energy on Bi and 19% on Se (16% on Se1); and the lowest mode of the waves that double the cell, at q = (0, 0, 3/2), is 15 cm⁻¹, moving the atoms mostly perpendicular to c, with 53% of its kinetic energy on Bi, 28% on Se (14% on Se2 and 14% on Se1) and 18% on Sn. Under 40 cm⁻¹ the fit can be off by tens of cm⁻¹, and can hide a weak instability. A mode can be low because its atoms are heavy, so these shares needn't show which atom is held most loosely.", "At 300 K its phonons are strongly damped. Heat then also shifts their frequencies, which is left out, and can change the value by a third or more.", "A separate calculation of its harmonic spectrum, by frozen waves, found no imaginary mode at its own wavevectors."]}, "run_times": {"this_property": ["Drawing of randomly displaced supercells: 1 s on 4 vCPUs (Intel Xeon).", "r²SCAN+rVV10 single point, 116 runs: from 6 s (28 atoms, 12 k-points) to 27 s (35 atoms, 24 k-points) on 16 vCPUs (AMD EPYC), summing to 22 min.", "r²SCAN+rVV10 single point, 2 runs (28 atoms, 2×2×2 k-mesh): 18 to 21 s each on 4 vCPUs (AMD EPYC).", "r²SCAN DFPT permittivity and Born charges with their ground state (7 atoms, 196 k-points, 392-point k-mesh for the density and further k-points of its own for the field's response): 81 s on 16 vCPUs (AMD EPYC).", "phono3py and FourPhonon, phonon Boltzmann transport with three-phonon scattering and randomly sampled four-phonon processes, after a fit of force constants to given forces (7 atoms, 1,521 three-phonon q-points): 3.6 min on 16 vCPUs (AMD EPYC).", "Together these used 7.3 vCPU-hours."]}}